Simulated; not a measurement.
{"formula": "Ba2ScPd4Sb3", "space_group": "P-4m2", "property": "orbital make-up of the electronic states", "method": {"name": "r²SCAN, with Löwdin's projections of the states", "program": "our DFT code", "known_error": "In our tests on 61 crystals, our DFT code and VASP agreed within 0.05 eV on a centre and 1 point on a share nine times in ten, but another choice of orbitals often changes a share by 10 to 60% of itself, and typically moves a centre by 0.1 eV, or by 0.3 for an early metal's d and 0.7 for a metal's p."}, "notes": ["Our DFT code projects the states on free atoms' orbitals, made orthogonal by Löwdin's method, and our own script averages over energy, so counts and shares are approximate.", "A shell's centre is the mean energy of the middle 80% of its filled states, over all its element's atoms, and its marks are the means around their 10% and 90% points. Its count includes its share of the bonds, so a formally empty shell has one too.", "Energies are from the Fermi level, and states are counted down to −12 eV, or −17 for Ba 5p, Sc 3d, Sb 5s and Sb 5p. A shell may have gaps between its marks, so its centre is a mean and needn't be a level. Weight in a distant band can pull a mark far out, and the centre too.", "Densities of states are of both spins, and are converged to about 5%, except beside narrow peaks and in dips. Those at the Fermi level are averaged over about 0.1 eV, so beside a steep edge they take in its tail.", "The rest of the states lies in shells that aren't named, such as most elements' outer s, or in no orbital, as between the atoms. Most metals' empty p shells aren't projected on, so their neighbours' counts and shares take in part of that weight.", "The empty d shell of Ba is projected on for the shares, and not for the counts.", "The d shells of Ba and Sc are wide enough to take in part of the neighbours' states, so their weight in the filled states and at the Fermi level can be too high.", "These states are calculated without spin–orbit coupling, which would split Ba 5p and Sb 5p."], "values": {"filled_shells": {"Ba 5p": {"electrons_per_atom": 6.0, "centre_eV": -13.51, "lower_mark_eV": -13.7, "upper_mark_eV": -12.7}, "Sc 3d": {"electrons_per_atom": 1.7, "centre_eV": -2.26, "lower_mark_eV": -5.3, "upper_mark_eV": -0.2}, "Pd 4d": {"electrons_per_atom": 9.4, "centre_eV": -3.28, "lower_mark_eV": -4.5, "upper_mark_eV": -1.8}, "Sb 5s": {"electrons_per_atom": 1.6, "centre_eV": -9.75, "lower_mark_eV": -10.4, "upper_mark_eV": -5.3}, "Sb 5p": {"electrons_per_atom": 3.9, "centre_eV": -3.07, "lower_mark_eV": -5.0, "upper_mark_eV": -0.6}}, "states_at_the_fermi_level_per_eV_per_atom": 0.48, "mean_states_per_eV_per_atom_in_ranges_from_the_fermi_level": {"−1.5 to 0 eV": 0.58, "−0.3 to 0 eV": 0.57, "0 to 0.3 eV": 0.54, "0 to 1.5 eV": 0.53}, "shares_at_the_fermi_level_percent": {"Sb 5p": 29, "Pd 4d": 20, "Ba 5d": 19, "Sc 3d": 18, "Sb 5s": 2, "the rest": 12}, "states_at_the_fermi_level_per_eV_per_atom_of_its_element": {"Ba 5d": 0.46, "Sc 3d": 0.85, "Pd 4d": 0.25, "Sb 5s": 0.033, "Sb 5p": 0.46}}, "structure": {"cell": {"a": 4.661, "c": 11.135}, "sites": [["Ba", "2g", 0, 0.5, 0.2631], ["Sc", "1a", 0, 0, 0], ["Pd", "1c", 0.5, 0.5, 0.5], ["Pd", "1d", 0, 0, 0.5], ["Pd", "2g", 0, 0.5, 0.8699], ["Sb", "1b", 0.5, 0.5, 0], ["Sb", "2g", 0, 0.5, 0.6247]], "relaxed_in": "r²SCAN", "starting_structure": "a calculated one from the Alexandria database"}, "ground_state": {"method": "r²SCAN", "program": "our DFT code", "energy_above_hull_meV_per_atom": 99, "magnetic_order": "none"}, "notes_on_the_results": {"notes": ["Within 1.5 eV of the Fermi level the density of states, per eV and atom and averaged over about 0.1 eV, is highest (1.00) at −1.00 eV. It stays above half of that from −1.18 to −0.58 eV. Within 1.5 eV of the Fermi level it is lowest (0.27) at +0.95 eV."]}, "run_times": {"this_property": ["Our DFT code, r²SCAN single point with density of states, 2 runs (10 atoms, 256 k-points, 1,176-point k-mesh for the density of states): 45 to 46 s each on 16 vCPUs (Intel Xeon).", "Of these, the runs added for the analysis of the shells (methods run: r²SCAN) used 12 vCPU-minutes.", "Of these, the runs added for the analysis of the Fermi level (methods run: r²SCAN) used 12 vCPU-minutes.", "A calculation may also rest on runs that weren't added for it."]}}